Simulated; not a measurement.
{"material": "amorphous SiO₂/largely crystalline HfO₂ with an oxide layer of 50% Mg and 50% Rb", "family": "dipole layers between amorphous silica and largely crystalline hafnia", "design": {"dopant": "Rb", "codopant": "Mg", "share": 50}, "added_cations_1e14_per_cm2": {"Mg": 3.63, "Rb": 3.63}, "method": "Learned potentials made this structure. NEP89 quenched the two films, and PET-MAD relaxed them, and then, with every mass set to 25 u, melted the middle of the stack at 5000 K, held it at 3200 K for 4.5 ps, cooled it to 1400 K in 9 ps and then to 100 K, and relaxed it. r²SCAN at 500 eV (PAW, Γ point, dipole correction) then relaxed it for up to 12 steps, towards 0.12 eV/Å. Atoms tagged 0 stayed where the potentials put them, and those tagged 2 moved as one body. The undoped stacks' and crystalline oxides' values were calculated beforehand in the DFT code, with the same PAW files. A threshold shift is the vacuum step of a blank, which is the same stack with a layer of HfO₂, less this stack's.", "check_against_measurements": "This method missed its check: for six elements, differences between mean shifts were 0.32 V off, where 0.25 was allowed and predicting no change gives 0.44. That supports a large change's direction, and not its size. The other quantities are unchecked. No measured shift was compared for Rb.", "limits": "There is no silicon channel, gate metal or fixed charge, and the layer was put at the interface by hand. The potentials have no explicit long-range electrostatics. PET-MAD's energies favour large dipoles more than r²SCAN's do, so it probably exaggerates differences between layers. The slab's free faces can set its gap. The melt's height is fixed by an assumed volume for each oxide, which the added thickness mostly repeats.", "note": "This is one small glass. Its step scatters from glass to glass by 0.6 to 1.2 V, depending on the layer, so only the mean of many is a prediction. A state's shares are as the DFT code divides it among the atoms, and another division would give other shares.", "zero_of_the_shifts": "The blank only adds HfO₂ to HfO₂, which should shift nothing, yet its vacuum step lies 0.26 ± 0.05 V from that of the stack with no layer, for an unknown cause. So the zero of these shifts is unsure by about that much, and those from the blank were mostly more negative than the measured ones.", "threshold_shift_of_all_cells_V": {"mean": -1.329, "standard_error": 0.092, "cells": 126, "mean_from_the_stack_with_no_layer": -1.071}, "r2SCAN": {"vacuum_step_hafnia_less_silica_eV": -1.219, "slab_gap_eV": 3.533, "highest_filled_state_shares": {"O": 0.95, "Si": 0.0, "Hf": 0.03, "Mg": 0.01, "Rb": 0.0}, "lowest_empty_state_shares": {"O": 0.46, "Si": 0.0, "Hf": 0.47, "Mg": 0.01, "Rb": 0.06}, "threshold_shift_V": -0.704, "largest_force_left_eV_per_angstrom": 0.101, "dopants": {"Mg": {"effective_coordination_number": 4.18, "oxygen_bond_angstrom": 2.013, "share_of_its_oxygens_on_Si": 0.27, "share_of_its_oxygens_on_Hf": 0.73}, "Rb": {"effective_coordination_number": 7.54, "oxygen_bond_angstrom": 3.099, "share_of_its_oxygens_on_Si": 0.82, "share_of_its_oxygens_on_Hf": 0.32}}, "Si_O_Si_bridges": 44, "oxygens_on_one_Si": 9, "O_O_bonds": 0}, "structure_from_the_learned_potentials": {"cell_angstrom": [10.5, 10.5, 29.0], "elements": "O O O O O Si O Si O O O O Si O Si O Si O Si O O O O Si O Si Si Si O Si O O O Si O Si Si O Si Si O O Si O O Si O Si O O O O O O O Si Si O O O O Si O O O O O O Si O O Si O O O O Hf O Hf Hf Hf Hf O O O O O O O Hf O O O O O O Hf O Hf Hf O O O O O O Hf O O O O Hf O Hf O O O Hf O Hf O O O O Hf O O O O O Hf Hf Hf O O Hf Hf O O Hf O Hf Hf Hf Mg Mg O O Rb Rb O Rb O Mg Mg Rb O O", "tags": "11101000101010011001111111101001000111111101001000110011101000000100001011211122222121222121112122121111212211212121222222112212221211111211211211111111111111", "positions_angstrom": [[3.662, 2.166, 9.924], [2.503, 8.066, 10.262], [5.728, 6.626, 11.952], [7.817, 4.798, 8.116], [10.069, 3.747, 12.148], [1.522, 1.25, 6.366], [5.402, 3.393, 7.859], [4.64, 0.647, 6.497], [7.832, 9.534, 14.293], [2.52, 8.545, 5.545], [4.136, 4.474, 9.941], [1.077, 5.396, 6.846], [4.145, 0.736, 9.418], [9.558, 6.74, 8.077], [8.636, 4.002, 6.96], [9.663, 0.958, 9.671], [2.077, 8.897, 11.652], [3.071, 0.876, 6.251], [10.462, 2.067, 8.719], [3.307, 9.964, 12.009], [1.952, 8.128, 13.033], [7.489, 6.663, 9.867], [4.393, 1.871, 12.253], [9.722, 5.315, 11.771], [0.521, 1.447, 11.946], [10.409, 4.627, 16.066], [4.694, 0.309, 11.994], [1.106, 8.886, 6.263], [9.598, 5.171, 10.126], [4.436, 5.568, 5.864], [0.708, 10.421, 5.803], [0.671, 3.004, 9.831], [4.964, 9.688, 5.863], [10.241, 6.297, 6.658], [1.336, 2.779, 5.76], [7.578, 9.689, 12.716], [5.056, 5.566, 13.017], [8.695, 0.175, 11.98], [3.839, 3.266, 11.205], [10.126, 0.333, 11.175], [3.708, 6.149, 13.653], [0.28, 6.263, 12.382], [2.011, 4.146, 6.392], [0.605, 9.553, 11.192], [1.316, 8.785, 7.889], [4.153, 4.334, 8.344], [2.295, 3.486, 11.822], [5.995, 3.208, 6.335], [0.04, 7.7, 5.88], [4.352, 5.691, 7.485], [9.968, 3.059, 16.429], [8.982, 5.373, 15.716], [7.597, 3.036, 6.229], [9.241, 5.176, 5.991], [2.862, 10.32, 9.213], [0.816, 2.959, 11.439], [7.246, 6.825, 11.478], [9.753, 3.099, 7.701], [7.699, 8.318, 11.884], [5.626, 4.54, 5.47], [3.855, 8.33, 7.784], [4.02, 8.399, 6.154], [4.667, 7.1, 5.418], [5.421, 1.825, 5.731], [1.115, 1.322, 7.91], [5.244, 0.166, 10.455], [2.792, 3.655, 7.745], [5.012, 0.698, 8.081], [2.661, 8.774, 8.807], [3.067, 4.83, 5.35], [4.781, 4.172, 12.239], [8.626, 5.834, 9.046], [6.245, 10.033, 17.605], [1.002, 4.705, 14.926], [2.277, 2.038, 23.648], [6.164, 7.503, 15.929], [4.391, 9.736, 19.292], [5.754, 5.661, 20.042], [7.527, 8.435, 23.221], [2.276, 5.849, 22.126], [0.527, 8.436, 23.224], [0.527, 3.185, 23.224], [7.527, 6.962, 21.833], [9.201, 0.644, 20.053], [0.526, 9.687, 21.639], [6.125, 1.206, 15.59], [0.528, 1.714, 21.834], [5.778, 7.29, 23.648], [0.527, 4.437, 21.641], [6.135, 9.626, 15.543], [9.275, 9.729, 23.595], [3.686, 8.291, 18.156], [2.22, 5.898, 19.909], [9.649, 3.239, 19.318], [9.276, 2.038, 23.647], [0.89, 8.242, 18.268], [4.028, 8.435, 23.225], [7.526, 1.713, 21.833], [6.989, 5.535, 15.941], [5.776, 5.849, 22.126], [0.588, 5.318, 17.495], [4.416, 2.977, 18.617], [6.114, 8.385, 19.487], [4.012, 0.666, 17.803], [2.276, 7.289, 23.65], [5.819, 0.527, 20.048], [5.776, 0.6, 22.123], [9.277, 7.288, 23.649], [7.491, 1.883, 18.506], [3.937, 5.746, 17.738], [4.025, 4.435, 21.642], [0.042, 9.66, 19.225], [7.526, 9.686, 21.638], [2.243, 6.958, 17.53], [4.025, 9.685, 21.64], [2.121, 7.275, 15.67], [2.274, 9.73, 23.598], [2.276, 0.6, 22.124], [0.527, 6.963, 21.834], [9.277, 0.6, 22.122], [5.776, 2.039, 23.648], [5.776, 4.481, 23.6], [6.339, 3.765, 16.635], [9.261, 5.816, 20.041], [7.526, 3.185, 23.224], [4.027, 1.713, 21.835], [0.834, 0.952, 18.125], [4.026, 6.962, 21.837], [7.524, 4.436, 21.64], [2.274, 4.48, 23.601], [9.512, 1.825, 17.906], [9.277, 5.849, 22.125], [7.55, 6.888, 19.6], [2.528, 0.214, 19.986], [9.112, 10.296, 17.73], [5.82, 1.944, 17.36], [3.97, 4.737, 19.432], [9.276, 4.478, 23.597], [2.05, 3.466, 19.411], [2.596, 1.702, 18.716], [5.777, 9.731, 23.597], [0.463, 4.767, 19.49], [7.498, 10.097, 19.213], [4.027, 3.184, 23.225], [5.338, 7.274, 17.719], [3.4, 8.021, 14.361], [6.066, 10.338, 12.752], [8.174, 5.681, 12.196], [8.017, 2.622, 14.073], [7.062, 2.603, 10.188], [6.144, 5.191, 14.164], [10.036, 8.387, 15.392], [8.829, 8.504, 19.517], [1.659, 6.161, 13.727], [7.87, 2.995, 20.152], [3.489, 3.102, 14.628], [4.397, 9.515, 14.871], [7.154, 6.23, 17.869]]}, "structure_after_r2SCAN": {"cell_angstrom": [10.5, 10.5, 29.0], "elements": "O O O O O Si O Si O O O O Si O Si O Si O Si O O O O Si O Si Si Si O Si O O O Si O Si Si O Si Si O O Si O O Si O Si O O O O O O O Si Si O O O O Si O O O O O O Si O O Si O O O O Hf O Hf Hf Hf Hf O O O O O O O Hf O O O O O O Hf O Hf Hf O O O O O O Hf O O O O Hf O Hf O O O Hf O Hf O O O O Hf O O O O O Hf Hf Hf O O Hf Hf O O Hf O Hf Hf Hf Mg Mg O O Rb Rb O Rb O Mg Mg Rb O O", "tags": "11101000101010011001111111101001000111111101001000110011101000000100001011211122222121222121112122121111212211212121222222112212221211111211211211111111111111", "positions_angstrom": [[3.705, 2.162, 9.932], [2.528, 8.077, 10.267], [5.774, 6.637, 11.903], [7.817, 4.798, 8.116], [10.126, 3.77, 12.156], [1.522, 1.25, 6.366], [5.402, 3.393, 7.859], [4.64, 0.647, 6.497], [7.896, 9.624, 14.293], [2.52, 8.545, 5.545], [4.148, 4.47, 9.942], [1.077, 5.396, 6.846], [4.148, 0.725, 9.419], [9.558, 6.74, 8.077], [8.636, 4.002, 6.96], [9.668, 0.959, 9.661], [2.093, 8.921, 11.644], [3.071, 0.876, 6.251], [10.462, 2.067, 8.719], [3.316, 10.0, 11.995], [1.97, 8.183, 13.041], [7.538, 6.711, 9.87], [4.467, 1.881, 12.236], [9.773, 5.319, 11.718], [0.545, 1.451, 11.933], [10.524, 4.785, 15.996], [4.724, 0.308, 11.987], [1.106, 8.886, 6.263], [9.58, 5.104, 10.092], [4.436, 5.568, 5.864], [0.708, 10.421, 5.803], [0.691, 2.995, 9.828], [4.964, 9.688, 5.863], [10.241, 6.297, 6.658], [1.336, 2.779, 5.76], [7.627, 9.714, 12.716], [5.093, 5.611, 12.99], [8.714, 0.197, 11.946], [3.885, 3.272, 11.211], [10.147, 0.344, 11.159], [3.742, 6.222, 13.585], [0.372, 6.291, 12.217], [2.011, 4.146, 6.392], [0.624, 9.566, 11.168], [1.316, 8.785, 7.889], [4.153, 4.334, 8.344], [2.335, 3.47, 11.82], [5.995, 3.208, 6.335], [0.04, 7.7, 5.88], [4.352, 5.691, 7.485], [10.089, 3.225, 16.365], [9.108, 5.552, 15.644], [7.597, 3.036, 6.229], [9.241, 5.176, 5.991], [2.856, 10.327, 9.2], [0.851, 2.964, 11.434], [7.303, 6.844, 11.481], [9.753, 3.099, 7.701], [7.76, 8.322, 11.93], [5.626, 4.54, 5.47], [3.855, 8.33, 7.784], [4.02, 8.399, 6.154], [4.667, 7.1, 5.418], [5.421, 1.825, 5.731], [1.115, 1.322, 7.91], [5.247, 0.13, 10.443], [2.792, 3.655, 7.745], [5.012, 0.698, 8.081], [2.661, 8.774, 8.807], [3.067, 4.83, 5.35], [4.825, 4.188, 12.253], [8.626, 5.834, 9.046], [6.373, 10.223, 17.551], [1.108, 4.827, 14.848], [2.46, 2.215, 23.572], [6.249, 7.655, 15.893], [4.573, 9.917, 19.206], [5.926, 5.839, 19.964], [7.709, 8.613, 23.145], [2.458, 6.027, 22.05], [0.709, 8.614, 23.147], [0.71, 3.363, 23.147], [7.71, 7.14, 21.757], [9.376, 0.817, 19.981], [0.708, 9.865, 21.562], [6.161, 1.347, 15.514], [0.71, 1.892, 21.757], [5.96, 7.468, 23.571], [0.71, 4.614, 21.564], [6.179, 9.757, 15.496], [9.457, 9.907, 23.518], [3.858, 8.45, 18.121], [2.39, 6.067, 19.821], [9.828, 3.393, 19.254], [9.458, 2.215, 23.571], [1.059, 8.401, 18.247], [4.21, 8.613, 23.148], [7.708, 1.89, 21.757], [7.115, 5.688, 15.894], [5.958, 6.026, 22.049], [0.726, 5.454, 17.422], [4.591, 3.138, 18.527], [6.303, 8.56, 19.409], [4.155, 0.829, 17.698], [2.459, 7.466, 23.573], [5.993, 0.713, 19.971], [5.958, 0.777, 22.046], [9.459, 7.466, 23.572], [7.664, 2.037, 18.43], [4.116, 5.892, 17.681], [4.207, 4.613, 21.566], [0.211, 9.838, 19.157], [7.708, 9.864, 21.561], [2.405, 7.109, 17.528], [4.207, 9.863, 21.564], [2.235, 7.397, 15.683], [2.456, 9.908, 23.521], [2.458, 0.778, 22.048], [0.709, 7.141, 21.758], [9.459, 0.778, 22.046], [5.959, 2.217, 23.572], [5.958, 4.658, 23.523], [6.547, 3.902, 16.573], [9.446, 5.986, 19.965], [7.709, 3.362, 23.147], [4.209, 1.891, 21.758], [0.992, 1.119, 18.05], [4.209, 7.139, 21.761], [7.707, 4.614, 21.564], [2.456, 4.658, 23.524], [9.668, 1.988, 17.833], [9.459, 6.027, 22.048], [7.741, 7.059, 19.528], [2.72, 0.418, 19.911], [9.267, 10.453, 17.66], [5.975, 2.086, 17.302], [4.136, 4.883, 19.363], [9.458, 4.656, 23.52], [2.243, 3.634, 19.339], [2.755, 1.867, 18.615], [5.959, 9.908, 23.52], [0.629, 4.914, 19.416], [7.673, 10.258, 19.142], [4.209, 3.362, 23.148], [5.497, 7.404, 17.714], [3.472, 8.087, 14.337], [6.109, 10.338, 12.722], [8.238, 5.698, 12.187], [7.82, 2.828, 13.909], [7.061, 2.434, 10.065], [6.189, 5.312, 14.148], [10.192, 8.576, 15.411], [9.008, 8.676, 19.455], [1.714, 6.225, 13.609], [8.04, 3.168, 20.071], [3.47, 3.086, 14.63], [4.445, 9.619, 14.809], [7.337, 6.401, 17.798]]}, "run_times": ["melt and quench of 2 cells with the learned potential PET-MAD, 64 runs (158 atoms): 4,064 to 5,571 s each on 4 vCPUs (AMD EPYC).", "r²SCAN relaxation, 126 runs (158 atoms): 115 to 1,168 s each on 16 vCPUs (AMD EPYC, Intel Xeon).", "HSE06 single point, 4 runs (158 atoms): 514 to 966 s each on 16 vCPUs (AMD EPYC, Intel Xeon)."]}